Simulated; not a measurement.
{"formula": "Co7Pd", "space_group": "P-6m2", "property": "electric field gradients and quadrupole couplings", "method": {"name": "r²SCAN", "program": "dft", "known_error": "In our tests on 74 crystals, none a known magnet or with a U, 83 quadrupole couplings lay typically 10% from the measured ones, but small ones can be far off, and in four salts with nearly degenerate d orbitals Fe's Mössbauer splittings were mostly 1.6 to 3 times too large."}, "notes": ["The gradients are for atoms at rest. Vzz is the tensor's principal value of largest size. A coupling is the size of eQVzz/h, for the isotope's tabulated quadrupole moment Q (Stone, IAEA, INDC(NDS)-0833, 2021). A site's number counts its element's sites in the structure's order.", "The gradients are those of the magnetic state, whose order, uneven filling of the orbitals or slight distortion can give a site a gradient or an asymmetry that the structure's symmetry forbids. Where it makes a site's atoms differ, the largest is given. An NQR line leaves out the hyperfine field of that order, which would split it.", "The remaining notes are on the crystal's structure and ground state.", "r²SCAN puts the magnetic metals Cr, Fe and Co too low in energy beside many of their compounds, so one that has been made can seem unstable, most of all where that element is among its competing phases.", "r²SCAN can give a metal moments that are too large, or that the real one lacks, and can choose the wrong order."], "caution": "Some of these results are doubtful; see the notes after them.", "values": {"sites": {"Co1": {"Vzz_1e21_V_per_m2": 0.44, "asymmetry": 0.0, "Vzz_axis": "along c", "isotope": "59Co", "quadrupole_coupling_size_MHz": 4.49, "highest_NQR_line_MHz": 0.962}, "Co2": {"Vzz_1e21_V_per_m2": 0.97, "asymmetry": 0.99, "isotope": "59Co", "quadrupole_coupling_size_MHz": 9.86, "highest_NQR_line_MHz": 1.89}, "Co3": {"Vzz_1e21_V_per_m2": 1.31, "asymmetry": 0.73, "Vzz_axis": "at right angles to c (towards a neighbouring Pd)", "isotope": "59Co", "quadrupole_coupling_size_MHz": 13.3, "highest_NQR_line_MHz": 2.7}, "Pd": {"Vzz_1e21_V_per_m2": null}}}, "structure": {"cell": {"a": 5.061, "c": 4.07}, "sites": [["Co", "1a", 0, 0, 0], ["Co", "3j", 0.5062, 0.4938, 0], ["Co", "3k", 0.8331, 0.1669, 0.5], ["Pd", "1d", "1/3", "2/3", 0.5]], "relaxed_in": "r²SCAN", "starting_structure": "a calculated one from the Alexandria database"}, "ground_state": {"method": "r²SCAN", "program": "dft", "energy_above_hull_meV_per_atom": 60, "magnetic_order": "ferromagnetic"}, "notes_on_the_results": {"notes": ["In 10²¹ V/m², Vzz comes out as −0.12 (asymmetry 0.00) at Pd. That isn't given as a value, since it changes much with the k-points.", "At Co1, a coarser mesh of k-points changes the gradient by 16%.", "By Löwdin's projections, Co1's d orbitals hold 7.77 electrons, and dxy + dx²−y² − (dxz + dyz)/2 − dz² is +0.04, with z along the axis of Vzz; Co2's d orbitals hold 7.75 electrons, and dxy + dx²−y² − (dxz + dyz)/2 − dz² is +0.02, with z along the axis of Vzz; Co3's d orbitals hold 7.76 electrons, and dxy + dx²−y² − (dxz + dyz)/2 − dz² is +0.06, with z along the axis of Vzz. These counts move charge from anions to cations, so they compare only between sites with like neighbours, and to about 0.03 electron. A positive imbalance makes Vzz more positive, but uneven p orbitals, which aren't counted, often outweigh it.", "Where the asymmetry is near 1, Vzz's sign and axis say little."]}, "run_times": {"this_property": ["r²SCAN single point with electric field gradients, 2 runs (8 atoms, spin-polarised): 39 s (2,704 k-points) and 2.3 min (5,120 k-points) on 16 vCPUs (AMD EPYC).", "r²SCAN single point (8 atoms, 1,200 k-points, spin-polarised): 2.0 min on 4 vCPUs (AMD EPYC).", "Together these used 55 vCPU-minutes."]}}